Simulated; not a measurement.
{"formula": "CuAl2CrTi2S8", "space_group": "Cm", "property": "phonon spectrum", "method": {"name": "harmonic phonons by finite displacements in r²SCAN", "program": "The DFT code for the forces and phonopy 4.13 for the interpolation, with our own scripts for the force constants and sums", "known_error": "In our tests on crystals that r²SCAN makes magnetic metals, the highest optical frequency at Γ, without any longitudinal shift, was typically 4% from the measured one and at worst 19% (12 crystals), but it gave a stable ferromagnet (hcp Co) a large imaginary mode in two programs."}, "notes": ["The force constants are from frozen waves at 8 distinct wavevectors, on a superlattice that is at least 13 Å across.", "Its magnetic state has less symmetry than its space group, as has any distortion that comes with it, which can split modes, and where it makes two kinds of one named point, the softer is listed.", "The electrons are smeared by 0.15 eV, which weakens any anomaly that comes from the Fermi surface.", "The sums over the modes are given whether or not the crystal survives to each temperature, and leave out anharmonicity, thermal expansion, the electrons' part and the spins' part.", "The k-points can move a metal's low modes far: in our tests a denser mesh raised one by half in one metal, and made a large imaginary one real in another.", "An instability that the Fermi surface causes between the calculated wavevectors could be missed, as could a weak one to a uniform strain.", "The Debye temperature is that of a Debye spectrum with the same mean frequency, and can lie far from the usual one, which rests on the sound waves.", "The dispersion's lines are in the reciprocal axes of the conventional cell, and run from Γ up to the wave that doubles the primitive cell. A point with * is interpolated, which is least sure for the lowest branches, and can make a real mode imaginary. The moments make some equivalent directions unlike. Each line is only one of those, and its indices don't say which.", "Wavevectors q are in the reciprocal axes of the conventional cell.", "The remaining notes are on the crystal's structure and ground state.", "r²SCAN can give a metal moments that are too large, or that the real one lacks, and can choose the wrong order."], "caution": "Some of these results are doubtful; see the notes after them.", "structure": {"cell": {"a": 12.232, "b": 6.979, "c": 7.165, "beta": 124.82}, "sites": [["Cu", "2a", 0, 0, 0], ["Al", "2a", 0.2568, 0, 0.7612], ["Al", "2a", 0.6233, 0, 0.8801], ["Cr", "2a", 0.6273, 0, 0.3699], ["Ti", "4b", 0.3657, 0.2808, 0.3686], ["S", "2a", 0.3811, 0, 0.6169], ["S", "2a", 0.3822, 0, 0.1485], ["S", "2a", 0.8608, 0, 0.1102], ["S", "2a", 0.8636, 0, 0.6192], ["S", "4b", 0.1174, 0.2619, 0.6189], ["S", "4b", 0.1265, 0.2668, 0.1263]], "relaxed_in": "r²SCAN", "starting_structure": "a calculated one from the Materials Project"}, "values": {"has_imaginary_modes": false, "highest_frequency_cm-1": 454, "optical_frequencies_at_gamma_cm-1": [116, 117, 124, 129, 132, 137, 155, 156, 170, 174, 174, 210, 210, 228, 229, 237, 240, 256, 259, 268, 283, 292, 294, 296, 302, 309, 313, 315, 318, 318, 327, 382, 383, 400, 404, 414, 422, 429, 440], "frequencies_at_zone_boundary_cm-1": {"q = (0, 0, 1/2)": [73, 74, 102, 104, 118, 127, 131, 133, 156, 164, 176, 184, 195, 201, 202, 219, 225, 237, 242, 243, 255, 259, 261, 272, 278, 283, 287, 299, 303, 304, 310, 315, 321, 336, 378, 382, 391, 399, 401, 410, 445, 453], "q = (1, 0, 1/2)": [74, 78, 101, 107, 125, 126, 130, 133, 144, 153, 167, 183, 201, 201, 206, 220, 224, 230, 234, 244, 251, 257, 268, 278, 282, 291, 292, 298, 302, 310, 311, 317, 320, 333, 364, 381, 394, 403, 407, 415, 440, 454], "q = (1/2, 1/2, 0)": [77, 78, 99, 106, 120, 128, 130, 134, 150, 166, 175, 178, 196, 198, 206, 215, 222, 231, 239, 252, 253, 254, 269, 276, 285, 286, 289, 300, 301, 305, 310, 312, 318, 329, 363, 392, 394, 407, 414, 421, 424, 434], "q = (1, 0, 0)": [87, 91, 108, 117, 121, 135, 141, 147, 152, 167, 169, 180, 192, 203, 209, 215, 221, 228, 238, 242, 256, 261, 270, 274, 280, 289, 297, 298, 302, 304, 305, 315, 317, 343, 356, 381, 391, 403, 413, 423, 428, 440], "q = (1/2, 1/2, 1/2)": [91, 92, 111, 119, 122, 132, 139, 151, 156, 162, 173, 176, 187, 196, 210, 219, 223, 229, 232, 237, 250, 259, 270, 279, 282, 288, 291, 295, 302, 306, 308, 312, 320, 339, 360, 391, 396, 398, 401, 407, 436, 439]}, "dispersion_cm-1": {"(ζ, 0, 0)": {"ζ = 0": [0, 0, 0, 116, 117, 124, 129, 132, 137, 155, 156, 170, 174, 174, 210, 210, 228, 229, 237, 240, 256, 259, 268, 283, 292, 294, 296, 302, 309, 313, 315, 317, 318, 327, 382, 383, 400, 404, 414, 422, 429, 440], "ζ = 1/2*": [58, 60, 101, 112, 116, 122, 132, 134, 144, 157, 160, 175, 176, 199, 211, 220, 227, 232, 241, 243, 249, 254, 274, 276, 286, 290, 298, 299, 303, 309, 311, 316, 317, 332, 368, 383, 398, 405, 415, 425, 430, 435], "ζ = 1": [87, 91, 108, 117, 121, 135, 141, 147, 152, 167, 169, 180, 192, 203, 209, 215, 221, 228, 238, 242, 256, 261, 270, 274, 280, 289, 297, 298, 302, 304, 305, 315, 317, 343, 356, 381, 391, 403, 413, 423, 428, 440]}, "(0, ζ, 0)": {"ζ = 0": [0, 0, 0, 116, 117, 124, 129, 132, 137, 155, 156, 170, 174, 174, 210, 210, 228, 229, 237, 240, 256, 259, 268, 283, 292, 294, 296, 302, 309, 313, 315, 317, 318, 327, 382, 383, 400, 404, 414, 422, 429, 440], "ζ = 1/2*": [70, 84, 106, 117, 122, 130, 134, 140, 144, 154, 165, 181, 189, 202, 211, 220, 223, 233, 237, 242, 249, 255, 270, 277, 284, 290, 294, 297, 302, 304, 311, 313, 319, 330, 361, 393, 400, 406, 415, 421, 423, 429], "ζ = 1": [87, 91, 108, 117, 121, 135, 141, 147, 152, 167, 169, 180, 192, 203, 209, 215, 221, 228, 238, 242, 256, 261, 270, 274, 280, 289, 297, 298, 302, 304, 305, 315, 317, 343, 356, 381, 391, 403, 413, 423, 428, 440]}, "(0, 0, ζ)": {"ζ = 0": [0, 0, 0, 116, 117, 124, 129, 132, 137, 155, 156, 170, 174, 174, 210, 210, 228, 229, 237, 240, 256, 259, 268, 283, 292, 294, 296, 302, 309, 313, 315, 317, 318, 327, 382, 383, 400, 404, 414, 422, 429, 440], "ζ = 1/4*": [46, 47, 98, 111, 114, 124, 130, 136, 137, 155, 157, 176, 184, 186, 216, 218, 226, 234, 238, 241, 256, 258, 263, 277, 288, 288, 293, 301, 305, 308, 309, 316, 321, 336, 377, 383, 397, 400, 409, 417, 433, 449], "ζ = 1/2": [73, 74, 102, 104, 118, 127, 131, 133, 156, 164, 176, 184, 195, 201, 202, 219, 225, 237, 242, 243, 255, 259, 261, 272, 278, 283, 287, 299, 303, 304, 310, 315, 321, 336, 378, 382, 391, 399, 401, 410, 445, 453]}}, "density_of_states": {"bin_width_cm-1": 25, "percent_of_modes": [0, 0, 1, 3, 7, 9, 6, 6, 7, 10, 6, 11, 12, 2, 2, 5, 7, 4, 0]}, "mean_frequency_cm-1": 253, "mean_frequency_by_element_cm-1": {"Cu": 142, "Al": 286, "Cr": 219, "Ti": 220, "S": 272}, "debye_temperature_of_the_mean_frequency_K": 486, "widest_gap_cm-1": 12, "branch_groups": [{"branches": 34, "range_cm-1": [0, 343], "kinetic_energy_percent": {"S": 55, "Ti": 16, "Al": 12}}, {"branches": 8, "range_cm-1": [355, 454], "kinetic_energy_percent": {"S": 65, "Al": 24}}], "zero_point_energy_meV_per_atom": 47.1, "vibrational_free_energy_meV_per_atom": {"50 K": 47, "100 K": 45, "200 K": 34, "298 K": 13, "600 K": -90, "1000 K": -284}, "vibrational_entropy_J_per_K_mol_atoms": {"50 K": 1.2, "100 K": 5.7, "200 K": 15.9, "298 K": 24.0, "600 K": 40.2, "1000 K": 52.7}, "isochoric_heat_capacity_J_per_K_mol_atoms": {"50 K": 3.2, "100 K": 10.3, "200 K": 18.8, "298 K": 21.8, "600 K": 24.1, "1000 K": 24.6}, "isochoric_specific_heat_at_298_K_J_per_g_K": 0.584, "mean_on_site_force_constant_N_per_m": {"Cu": 90, "Al": 148, "Cr": 169, "Ti": 165, "S": 156}, "rms_displacement_along_one_axis_at_298_K_Å": {"Cu": 0.096, "Al": 0.085, "Cr": 0.078, "Ti": 0.084, "S": 0.081}, "rms_displacement_along_one_axis_at_0_K_Å": {"Cu": 0.047, "Al": 0.052, "Cr": 0.042, "Ti": 0.045, "S": 0.048}, "rms_displacement_by_axis_at_298_K_Å": {"Cu": {"a": 0.094, "b": 0.097, "c": 0.095}, "Al": {"a": 0.086, "b": 0.087, "c": 0.083}, "Cr": {"a": 0.079, "b": 0.078, "c": 0.075}, "Ti": {"a": 0.087, "b": 0.083, "c": 0.083}, "S": {"a": 0.08, "b": 0.081, "c": 0.08}}}, "ground_state": {"method": "r²SCAN", "program": "dft", "energy_above_hull_meV_per_atom": 28, "magnetic_order": "antiferromagnetic"}, "notes_on_the_results": {"notes": ["The zone's boundary is listed only where a wave doubles the cell. The softest mode there has 41% of its kinetic energy on S, 24% on Ti, 23% on Cu and 11% on Cr, and moves the atoms mostly along b. Cu moves furthest.", "It's calculated as a metal, without LO–TO splitting, so if the real crystal has a gap, the top of each band of modes may be too low.", "The forces are those of its calculated antiferromagnetic order at 0 K.", "The remaining notes are on the crystal's structure and ground state.", "The ground state's bands, in r²SCAN, touch or overlap only slightly, and that functional can close a real gap."]}, "run_times": {"this_property": ["r²SCAN single point, 379 runs (spin-polarised): from 26 s to 5.7 min (both of those: 28 atoms, 96 k-points) on 16 vCPUs, summing to 9.9 h.", "phonopy, phonon spectrum and thermal properties from given force constants (14 atoms): 2 s on 4 vCPUs (AMD EPYC).", "phonopy, phonon density of states from given force constants (14 atoms): 3 s on 4 vCPUs (AMD EPYC).", "phonopy, phonon dispersion from given force constants (14 atoms): 2 s on 4 vCPUs (AMD EPYC).", "Together these used 158 vCPU-hours."]}}